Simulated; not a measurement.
{"formula": "SiC", "space_group": "P4_2/mnm", "property": "band gap", "method": {"name": "HSE06, without phonons or spin–orbit coupling, but for the values that name the coupling", "program": "dft", "known_error": "In our tests on 150 semiconductors to which it gave 1 to 4 eV, HSE06 missed the measured gap by 0.3 eV on average, and was up to about 1 eV too narrow in ionic ones."}, "notes": ["HSE06's band edges were sought on its k-mesh, at points where the ground state's bands lie at or near their edges, and where its own levels pointed to a narrower gap. So a place that symmetry doesn't fix is usually taken from those bands, and is only rough.", "Coordinates of k are in the reciprocal axes of the conventional cell."], "caution": "The crystal's structure or ground state is in some doubt; see the notes after the results.", "values": {"band_gap_eV": 2.96, "gap_type": "indirect", "valence_top_at": "near k = (0.07, 0.07, 0)", "conduction_bottom_at": "near k = (0, 0, 0.33)", "least_direct_gap_eV": 3.83, "least_direct_gap_at": "near k = (0.05, 0.05, 0)", "band_gap_with_spin_orbit_eV": 2.96}, "measured": ["Measured on SiC (2H, P63mc): band gap 3.3 eV (indirect).", "Measured on SiC (3C): band gap 2.3 eV (indirect; same value listed for 0 K and room temperature).", "Measured on SiC (6H, P63mc): band gap 3.02 eV (298 K).", "Measured on SiC (3C, F-43m): smallest direct gap 6.0 eV (298 K)."], "structure": {"cell": {"a": 5.289, "c": 3.077}, "sites": [["Si", "4f", 0.1753, 0.1753, 0], ["C", "4g", 0.185, 0.815, 0]], "relaxed_in": "r²SCAN", "starting_structure": "a calculated one from the Alexandria database"}, "ground_state": {"method": "r²SCAN", "program": "dft", "energy_above_hull_meV_per_atom": 84, "band_gap_eV": 2.44, "magnetic_order": "none"}, "notes_on_the_results": {"notes": ["Spin–orbit coupling doesn't change the gap in r²SCAN on this structure, and so is taken not to change HSE06's.", "The remaining notes are on the crystal's structure and ground state.", "The crystal lies 84 meV per atom above another structure of this formula, a measured one (COD 9010158) in space group P6_3mc."]}, "run_times": {"this_property": ["HSE06 single point with band energies (8 atoms, 108 k-points, bands at 3 k-points): 10 s on 16 vCPUs (Intel Xeon).", "r²SCAN+SOC single point with band energies (8 atoms, 90 k-points, with a search for the band edges over many further k-points): 4 s on 16 vCPUs (Intel Xeon).", "Together these used 3.7 vCPU-minutes.", "Of these, the runs added for a study of the band edges with spin–orbit coupling (methods run: r²SCAN+SOC) used 64 vCPU-seconds.", "A calculation may also rest on runs that weren't added for it."]}}